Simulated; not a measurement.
{"formula": "BaNiIrAs2", "space_group": "I-4m2", "property": "orbital make-up of the electronic states", "method": {"name": "r²SCAN, with Löwdin's projections of the states", "program": "our DFT code", "known_error": "In our tests on 61 crystals, our DFT code and VASP agreed within 0.05 eV on a centre and 1 point on a share nine times in ten, but another choice of orbitals often changes a share by 10 to 60% of itself, and typically moves a centre by 0.1 eV, or by 0.3 for an early metal's d and 0.7 for a metal's p."}, "notes": ["Our DFT code projects the states on free atoms' orbitals, made orthogonal by Löwdin's method, and our own script averages over energy, so counts and shares are approximate.", "A shell's centre is the mean energy of the middle 80% of its filled states, over all its element's atoms, and its marks are the means around their 10% and 90% points. Its count includes its share of the bonds, so a formally empty shell has one too.", "Energies are from the Fermi level, and states are counted down to −12 eV, or −17 for Ba 5p, As 4s and As 4p. A shell may have gaps between its marks, so its centre is a mean and needn't be a level. Weight in a distant band can pull a mark far out, and the centre too.", "Densities of states are of both spins, and are converged to about 5%, except beside narrow peaks and in dips. Those at the Fermi level are averaged over about 0.1 eV, so beside a steep edge they take in its tail.", "The rest of the states lies in shells that aren't named, such as most elements' outer s, or in no orbital, as between the atoms. Most metals' empty p shells aren't projected on, so their neighbours' counts and shares take in part of that weight.", "The empty d shell of Ba is projected on for the shares, and not for the counts.", "The d shell of Ba is wide enough to take in part of the neighbours' states, so its weight at the Fermi level can be too high.", "These states are calculated without spin–orbit coupling, which would split Ba 5p and Ir 5d.", "The remaining notes are on the crystal's structure and ground state.", "r²SCAN can give a metal moments that are too large, or that the real one lacks, and can choose the wrong order."], "caution": "The crystal's structure or ground state is in some doubt; see the notes after the results.", "values": {"filled_shells": {"Ba 5p": {"electrons_per_atom": 6.0, "centre_eV": -14.12, "lower_mark_eV": -14.6, "upper_mark_eV": -13.1}, "Ni 3d": {"electrons_per_atom": 8.8, "centre_eV": -2.4, "lower_mark_eV": -4.1, "upper_mark_eV": -1.2}, "Ir 5d": {"electrons_per_atom": 8.0, "centre_eV": -3.56, "lower_mark_eV": -5.7, "upper_mark_eV": -1.2}, "As 4s": {"electrons_per_atom": 1.7, "centre_eV": -11.9, "lower_mark_eV": -13.3, "upper_mark_eV": -6.9}, "As 4p": {"electrons_per_atom": 4.0, "centre_eV": -4.23, "lower_mark_eV": -6.2, "upper_mark_eV": -1.1}}, "states_at_the_fermi_level_per_eV_per_atom": 0.63, "mean_states_per_eV_per_atom_in_ranges_from_the_fermi_level": {"−1.5 to 0 eV": 0.47, "−0.3 to 0 eV": 0.59, "0 to 0.3 eV": 0.7, "0 to 1.5 eV": 0.59}, "shares_at_the_fermi_level_percent": {"As 4p": 29, "Ir 5d": 24, "Ba 5d": 19, "Ni 3d": 18, "As 4s": 2, "the rest": 8}, "states_at_the_fermi_level_per_eV_per_atom_of_its_element": {"Ba 5d": 0.59, "Ni 3d": 0.58, "Ir 5d": 0.75, "As 4s": 0.034, "As 4p": 0.45}}, "structure": {"cell": {"a": 4.009, "c": 12.96}, "sites": [["Ba", "2a", 0, 0, 0], ["Ni", "2c", 0, 0.5, 0.25], ["Ir", "2d", 0, 0.5, 0.75], ["As", "4e", 0, 0, 0.3543]], "relaxed_in": "r²SCAN", "starting_structure": "a calculated one from the Alexandria database"}, "ground_state": {"method": "r²SCAN", "program": "our DFT code", "energy_above_hull_meV_per_atom": 43, "magnetic_order": "antiferromagnetic", "kind_of_order_is_decided_in_this_method": false}, "notes_on_the_results": {"notes": ["Within 1.5 eV of the Fermi level the density of states, per eV and atom and averaged over about 0.1 eV, is highest (0.81) at +0.30 eV. It stays above half of that from −0.78 to +1.33 eV. Within 1.5 eV of the Fermi level it is lowest (0.30) at −1.00 eV.", "The remaining notes are on the crystal's structure and ground state.", "The magnetic order is undecided, since the lowest states are too close to rank with confidence."]}, "run_times": {"this_property": ["Our DFT code, r²SCAN single point with density of states, 2 runs (10 atoms, 243 k-points, 1,280-point k-mesh for the density of states, spin-polarised): 39 to 41 s each on 16 vCPUs (AMD EPYC).", "Of these, the runs added for the analysis of the shells (methods run: r²SCAN) used 11 vCPU-minutes.", "Of these, the runs added for the analysis of the Fermi level (methods run: r²SCAN) used 10 vCPU-minutes.", "A calculation may also rest on runs that weren't added for it."]}}